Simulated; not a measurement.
{"formula": "Rb3Ag2PdBr9", "space_group": "P-3m1", "property": "band gap", "method": {"name": "HSE06, without phonons or spin–orbit coupling", "program": "dft", "known_error": "In our tests HSE06 closed several narrow gaps, of up to 0.3 eV, and an optical one of 0.75 eV. A zero can also be false where the real crystal has a lower symmetry."}, "notes": ["The calculation keeps the crystal's symmetry, so it could miss a gap that needs orbitals or charges to order, or atoms to pair."], "caution": "The crystal's structure or ground state is in some doubt; see the notes after the results.", "values": {"band_gap_eV": 0.0}, "structure": {"cell": {"a": 7.494, "c": 9.128}, "sites": [["Rb", "1a", 0, 0, 0], ["Rb", "2d", "1/3", "2/3", 0.3243], ["Ag", "2d", "1/3", "2/3", 0.8285], ["Pd", "1b", 0, 0, 0.5], ["Br", "3e", 0.5, 0, 0], ["Br", "6i", 0.1609, 0.8391, 0.66]], "relaxed_in": "r²SCAN+rVV10", "starting_structure": "a calculated one from the Alexandria database"}, "ground_state": {"method": "r²SCAN+rVV10", "program": "dft", "energy_above_hull_meV_per_atom": 8, "band_gap_eV": 0.0, "magnetic_order": "none"}, "notes_on_the_results": {"notes": ["The remaining notes are on the crystal's structure and ground state.", "In our runs, under 1% of the halogen-rich crystals that began from a measured structure were metals without moments. So the real crystal may distort, split its valences or take moments, and have a gap, though HSE06 seldom opened one in such a metal's own structure."]}, "run_times": {"this_property": ["HSE06 single point with band energies (15 atoms, 36 k-points, bands at 5 k-points): 55 s on 16 vCPUs (Intel Xeon).", "HSE06 single point (15 atoms, 36 k-points): 20 s on 16 vCPUs (Intel Xeon).", "Together these used 20 vCPU-minutes."]}}